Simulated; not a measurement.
{"material": "amorphous SiO₂/largely crystalline HfO₂ with an oxide layer of 75% Pa and 25% Ga", "family": "dipole layers between amorphous silica and largely crystalline hafnia", "design": {"dopant": "Pa", "codopant": "Ga", "share": 25}, "added_cations_1e14_per_cm2": {"Ga": 1.81, "Pa": 5.44}, "method": "Learned potentials made this structure. NEP89 quenched the two films, and PET-MAD relaxed them, and then, with every mass set to 25 u, melted the middle of the stack at 5000 K, held it at 3200 K for 4.5 ps, cooled it to 1400 K in 9 ps and then to 100 K, and relaxed it. r²SCAN at 500 eV (PAW, Γ point, dipole correction) then relaxed it for up to 12 steps, towards 0.12 eV/Å. Atoms tagged 0 stayed where the potentials put them, and those tagged 2 moved as one body. The undoped stacks' and crystalline oxides' values were calculated beforehand in the DFT code, with the same PAW files. A threshold shift is the vacuum step of a blank, which is the same stack with a layer of HfO₂, less this stack's.", "check_against_measurements": "This method missed its check: for six elements, differences between mean shifts were 0.32 V off, where 0.25 was allowed and predicting no change gives 0.44. That supports a large change's direction, and not its size. The other quantities are unchecked. No measured shift was compared for Ga. No measured shift was compared for Pa.", "limits": "There is no silicon channel, gate metal or fixed charge, and the layer was put at the interface by hand. The potentials have no explicit long-range electrostatics. PET-MAD's energies favour large dipoles more than r²SCAN's do, so it probably exaggerates differences between layers. The slab's free faces can set its gap. The melt's height is fixed by an assumed volume for each oxide, which the added thickness mostly repeats.", "note": "This is one small glass. Its step scatters from glass to glass by 0.6 to 1.2 V, depending on the layer, so only the mean of many is a prediction. A state's shares are as the DFT code divides it among the atoms, and another division would give other shares.", "zero_of_the_shifts": "The blank only adds HfO₂ to HfO₂, which should shift nothing, yet its vacuum step lies 0.26 ± 0.05 V from that of the stack with no layer, for an unknown cause. So the zero of these shifts is unsure by about that much, and those from the blank were mostly more negative than the measured ones. This layer's mean shift is negative from the blank and positive from the stack with no layer, so the calculation doesn't show which way it moves a threshold.", "threshold_shift_of_all_cells_V": {"mean": -0.136, "standard_error": 0.065, "cells": 128, "mean_from_the_stack_with_no_layer": 0.129}, "r2SCAN": {"vacuum_step_hafnia_less_silica_eV": -1.061, "slab_gap_eV": 2.724, "highest_filled_state_shares": {"Si": 0.0, "O": 0.95, "Hf": 0.05, "Pa": 0.0, "Ga": 0.0}, "lowest_empty_state_shares": {"Si": 0.0, "O": 0.14, "Hf": 0.02, "Pa": 0.84, "Ga": 0.0}, "threshold_shift_V": -0.466, "largest_force_left_eV_per_angstrom": 0.195, "dopants": {"Ga": {"effective_coordination_number": 4.33, "oxygen_bond_angstrom": 1.883, "share_of_its_oxygens_on_Si": 0.11, "share_of_its_oxygens_on_Hf": 0.89}, "Pa": {"effective_coordination_number": 5.49, "oxygen_bond_angstrom": 2.193, "share_of_its_oxygens_on_Si": 0.31, "share_of_its_oxygens_on_Hf": 0.76}}, "Si_O_Si_bridges": 39, "oxygens_on_one_Si": 19, "O_O_bonds": 0}, "structure_from_the_learned_potentials": {"cell_angstrom": [10.5, 10.5, 30.0], "elements": "Si Si O O Si O Si O Si Si O O O O O O Si O O Si O O Si O O O O O Si O O O O Si O O Si Si O O Si O Si Si O O Si Si O O O O O O Si O O O O O O O Si O O Si O Si Si O O Si O O O Hf Hf O Hf Hf O Hf Hf O O O O O O Hf O O O O O O O O O Hf Hf O O O Hf Hf O O O Hf O O O O Hf O Hf O O Hf Hf O Hf Hf Hf Hf O O O O O Hf O Hf O O O O O Hf O O O Hf O Pa Ga O O O O O O O Pa O O Pa Ga O O O O O Pa O O O Pa Pa", "tags": "10101111000111100010000110110000000110011110001110101001110001100001000111221222111212212211122122212112111212222121112212112121112222112121112211111111111111111111111111", "positions_angstrom": [[1.033, 3.646, 12.058], [3.743, 7.962, 6.464], [0.96, 5.323, 12.089], [6.683, 7.696, 8.359], [9.882, 5.996, 12.05], [1.249, 7.774, 9.862], [6.658, 7.504, 14.246], [2.702, 5.61, 9.52], [7.82, 4.75, 7.517], [2.595, 2.684, 7.793], [5.491, 1.182, 6.63], [1.432, 9.31, 12.491], [0.158, 2.959, 13.213], [6.915, 5.898, 14.42], [5.593, 9.654, 10.77], [7.615, 5.301, 9.035], [2.109, 6.927, 8.773], [10.08, 1.79, 8.629], [6.136, 6.966, 10.717], [6.416, 6.373, 9.243], [4.412, 10.348, 8.592], [3.906, 3.559, 8.112], [4.159, 0.345, 7.056], [8.577, 8.892, 20.577], [8.755, 4.954, 12.484], [9.396, 4.462, 7.353], [3.255, 10.215, 16.885], [4.462, 1.498, 10.982], [6.806, 7.455, 6.747], [1.114, 6.364, 7.641], [6.284, 1.548, 9.126], [2.072, 2.208, 9.229], [2.573, 7.153, 5.611], [4.028, 4.717, 9.233], [5.128, 5.672, 8.58], [0.263, 3.349, 10.654], [10.089, 7.964, 9.872], [6.64, 1.864, 7.561], [7.368, 5.939, 6.491], [1.819, 5.642, 17.256], [0.1, 10.082, 11.945], [5.72, 0.81, 18.646], [1.768, 5.724, 18.892], [9.496, 8.738, 6.819], [3.752, 9.564, 6.164], [1.523, 3.654, 7.12], [2.873, 1.074, 16.123], [0.595, 1.978, 9.873], [4.568, 4.104, 10.604], [0.493, 5.216, 5.424], [2.669, 7.114, 14.326], [6.892, 3.44, 7.284], [4.984, 3.361, 13.04], [9.544, 8.254, 8.38], [1.056, 6.641, 6.049], [9.562, 6.59, 10.555], [9.77, 9.194, 10.839], [0.592, 0.827, 11.0], [3.296, 7.754, 8.028], [2.926, 1.389, 6.902], [8.011, 1.134, 7.164], [4.006, 1.452, 15.031], [4.174, 2.959, 11.685], [10.473, 7.84, 5.866], [5.292, 7.533, 6.131], [9.605, 1.288, 7.135], [10.063, 10.273, 6.754], [5.205, 0.508, 9.897], [0.107, 3.94, 6.416], [7.954, 8.522, 6.277], [10.096, 2.412, 6.027], [5.295, 8.17, 11.457], [2.124, 3.67, 14.891], [5.886, 9.35, 20.889], [1.937, 4.117, 22.759], [8.657, 0.616, 24.141], [2.049, 7.45, 12.55], [4.656, 7.622, 22.566], [3.41, 0.618, 24.151], [6.071, 2.368, 23.041], [5.631, 3.923, 18.586], [8.056, 0.149, 14.492], [4.638, 0.553, 20.382], [9.908, 4.12, 22.555], [3.499, 9.749, 19.476], [9.907, 0.619, 22.559], [4.706, 2.372, 24.517], [8.217, 4.242, 17.778], [4.656, 0.622, 22.563], [0.824, 5.868, 23.041], [5.852, 5.799, 20.908], [2.995, 2.325, 17.203], [3.386, 2.228, 20.051], [9.905, 7.62, 22.556], [1.936, 7.62, 22.761], [8.744, 6.646, 16.762], [9.954, 2.371, 24.515], [7.514, 9.369, 24.565], [7.514, 5.864, 24.57], [0.303, 2.459, 15.177], [6.071, 9.368, 23.043], [0.456, 2.399, 20.639], [8.298, 3.039, 20.239], [2.264, 2.369, 24.576], [6.94, 7.738, 20.19], [10.202, 0.492, 20.275], [0.389, 3.083, 17.1], [2.265, 9.369, 24.575], [9.195, 4.179, 15.243], [3.409, 7.619, 24.153], [7.186, 0.618, 22.749], [4.656, 4.126, 22.565], [1.936, 0.619, 22.763], [0.769, 9.425, 20.98], [0.824, 2.368, 23.044], [3.697, 7.888, 17.49], [9.561, 4.535, 20.535], [0.56, 5.887, 21.052], [9.956, 9.365, 24.515], [8.66, 7.615, 24.142], [4.723, 4.154, 20.398], [7.513, 2.366, 24.564], [1.798, 2.601, 18.867], [1.976, 9.152, 18.286], [0.823, 9.368, 23.044], [10.212, 7.722, 20.432], [7.186, 4.118, 22.75], [10.347, 7.278, 12.948], [7.19, 8.89, 18.34], [2.87, 4.746, 19.564], [7.183, 7.616, 22.757], [3.409, 4.118, 24.152], [9.955, 5.866, 24.512], [8.659, 4.116, 24.14], [6.137, 6.743, 18.454], [8.761, 0.821, 18.83], [4.706, 5.869, 24.527], [8.619, 6.278, 20.191], [2.263, 5.869, 24.572], [10.083, 4.993, 16.889], [2.578, 3.146, 12.02], [5.819, 2.421, 20.848], [4.708, 9.371, 24.522], [6.069, 5.866, 23.048], [6.52, 10.427, 15.937], [7.171, 2.44, 18.638], [2.83, 6.84, 16.164], [4.387, 5.506, 16.128], [1.314, 8.28, 16.49], [9.643, 10.39, 13.21], [7.252, 1.649, 13.34], [5.899, 7.764, 15.692], [0.282, 6.067, 15.303], [3.723, 7.779, 11.504], [10.092, 7.926, 15.256], [1.592, 7.292, 19.27], [6.317, 3.557, 15.682], [7.751, 3.549, 13.906], [8.775, 9.681, 17.914], [1.203, 0.68, 18.826], [10.313, 9.009, 18.696], [8.907, 1.731, 15.288], [1.412, 0.864, 15.478], [8.008, 8.407, 14.269], [6.61, 5.656, 16.851], [5.818, 8.101, 13.001], [9.22, 9.703, 16.133], [0.355, 4.765, 18.939], [5.339, 9.306, 17.198], [4.095, 3.6, 15.153]]}, "structure_after_r2SCAN": {"cell_angstrom": [10.5, 10.5, 30.0], "elements": "Si Si O O Si O Si O Si Si O O O O O O Si O O Si O O Si O O O O O Si O O O O Si O O Si Si O O Si O Si Si O O Si Si O O O O O O Si O O O O O O O Si O O Si O Si Si O O Si O O O Hf Hf O Hf Hf O Hf Hf O O O O O O Hf O O O O O O O O O Hf Hf O O O Hf Hf O O O Hf O O O O Hf O Hf O O Hf Hf O Hf Hf Hf Hf O O O O O Hf O Hf O O O O O Hf O O O Hf O Pa Ga O O O O O O O Pa O O Pa Ga O O O O O Pa O O O Pa Pa", "tags": "10101111000111100010000110110000000110011110001110101001110001100001000111221222111212212211122122212112111212222121112212112121112222112121112211111111111111111111111111", "positions_angstrom": [[1.067, 3.777, 11.958], [3.743, 7.962, 6.464], [0.996, 5.452, 12.001], [6.683, 7.696, 8.359], [9.923, 6.133, 11.996], [1.268, 7.8, 9.857], [6.691, 7.686, 14.103], [2.698, 5.605, 9.518], [7.82, 4.75, 7.517], [2.595, 2.684, 7.793], [5.491, 1.182, 6.63], [1.523, 9.389, 12.412], [0.121, 3.131, 13.081], [6.968, 6.089, 14.291], [5.657, 9.69, 10.718], [7.615, 5.301, 9.035], [2.109, 6.927, 8.773], [10.08, 1.79, 8.629], [6.178, 6.978, 10.72], [6.416, 6.373, 9.243], [4.412, 10.348, 8.592], [3.906, 3.559, 8.112], [4.159, 0.345, 7.056], [8.729, 9.397, 20.15], [8.8, 5.108, 12.452], [9.396, 4.462, 7.353], [3.419, 10.516, 16.507], [4.477, 1.518, 10.997], [6.806, 7.455, 6.747], [1.114, 6.364, 7.641], [6.284, 1.548, 9.126], [2.072, 2.208, 9.229], [2.573, 7.153, 5.611], [4.028, 4.717, 9.233], [5.128, 5.672, 8.58], [0.313, 3.479, 10.544], [10.116, 8.036, 9.855], [6.64, 1.864, 7.561], [7.368, 5.939, 6.491], [1.79, 6.077, 17.263], [0.186, 10.158, 11.896], [5.958, 1.208, 18.326], [1.798, 6.173, 18.989], [9.496, 8.738, 6.819], [3.752, 9.564, 6.164], [1.523, 3.654, 7.12], [2.933, 1.354, 15.796], [0.595, 2.048, 9.853], [4.612, 4.114, 10.576], [0.493, 5.216, 5.424], [2.831, 7.174, 14.139], [6.892, 3.44, 7.284], [5.037, 3.524, 12.968], [9.544, 8.254, 8.38], [1.056, 6.641, 6.049], [9.544, 6.68, 10.512], [9.839, 9.305, 10.777], [0.621, 0.958, 11.025], [3.296, 7.754, 8.028], [2.926, 1.389, 6.902], [8.011, 1.134, 7.164], [3.93, 1.789, 14.617], [4.202, 2.996, 11.668], [10.473, 7.84, 5.866], [5.292, 7.533, 6.131], [9.605, 1.288, 7.135], [10.063, 10.273, 6.754], [5.204, 0.534, 9.887], [0.107, 3.94, 6.416], [7.954, 8.522, 6.277], [10.096, 2.412, 6.027], [5.306, 8.213, 11.362], [2.098, 3.941, 14.726], [6.058, 9.808, 20.518], [2.14, 4.603, 22.367], [8.86, 1.102, 23.748], [2.119, 7.519, 12.416], [4.858, 8.108, 22.173], [3.613, 1.104, 23.758], [6.274, 2.854, 22.648], [5.869, 4.382, 18.288], [8.062, 0.345, 14.266], [4.793, 0.975, 20.0], [10.11, 4.606, 22.162], [3.691, 10.2, 19.048], [10.109, 1.105, 22.166], [4.909, 2.857, 24.124], [8.5, 4.633, 18.03], [4.859, 1.108, 22.17], [1.026, 6.354, 22.648], [6.071, 6.264, 20.551], [3.148, 2.617, 16.867], [3.644, 2.699, 19.666], [10.108, 8.105, 22.163], [2.139, 8.106, 22.368], [8.845, 6.902, 16.551], [10.157, 2.857, 24.122], [7.717, 9.855, 24.172], [7.716, 6.35, 24.177], [0.323, 2.709, 15.04], [6.274, 9.854, 22.65], [0.832, 2.799, 20.414], [8.752, 3.046, 20.127], [2.466, 2.854, 24.184], [7.098, 8.159, 19.867], [10.268, 1.108, 20.002], [0.532, 3.377, 16.916], [2.467, 9.855, 24.183], [9.24, 4.406, 15.219], [3.611, 8.104, 23.76], [7.388, 1.104, 22.357], [4.859, 4.612, 22.173], [2.139, 1.104, 22.37], [0.845, 9.967, 20.583], [1.026, 2.854, 22.652], [3.759, 8.214, 17.209], [9.592, 4.894, 20.139], [0.809, 6.305, 20.547], [10.158, 9.85, 24.123], [8.863, 8.101, 23.749], [4.885, 4.642, 20.045], [7.716, 2.852, 24.171], [1.945, 2.966, 18.571], [2.073, 9.533, 17.924], [1.025, 9.853, 22.651], [10.361, 8.237, 20.057], [7.389, 4.604, 22.358], [10.385, 7.426, 12.863], [7.299, 9.255, 18.029], [3.092, 5.299, 19.42], [7.386, 8.102, 22.364], [3.611, 4.604, 23.759], [10.158, 6.352, 24.12], [8.862, 4.602, 23.747], [6.17, 7.184, 18.165], [8.924, 1.201, 18.408], [4.908, 6.355, 24.134], [8.792, 6.747, 19.925], [2.466, 6.355, 24.179], [10.255, 5.294, 16.779], [2.598, 3.232, 11.969], [6.098, 2.889, 20.45], [4.91, 9.857, 24.129], [6.272, 6.352, 22.656], [6.442, 10.612, 15.556], [7.371, 2.79, 18.518], [2.814, 7.096, 16.008], [4.402, 5.725, 16.031], [1.453, 8.626, 16.122], [9.741, 10.464, 13.158], [7.372, 1.875, 13.086], [5.996, 7.94, 15.576], [0.434, 6.348, 15.19], [3.743, 7.82, 11.305], [10.111, 8.158, 15.098], [1.809, 7.826, 19.071], [6.376, 3.896, 15.6], [7.829, 3.723, 13.836], [8.902, 10.013, 17.673], [1.285, 1.09, 18.507], [10.444, 9.204, 18.202], [8.887, 1.98, 15.077], [1.418, 1.115, 15.331], [8.023, 8.603, 14.03], [6.635, 5.943, 16.679], [5.732, 8.211, 12.928], [9.221, 9.972, 15.863], [0.564, 4.915, 18.776], [5.4, 9.574, 16.986], [4.088, 3.89, 14.972]]}, "run_times": ["melt and quench of 2 cells with the learned potential PET-MAD, 64 runs (170 atoms): 2,707 to 6,638 s each on 4 vCPUs (AMD EPYC, Intel Xeon).", "r²SCAN relaxation, 128 runs (170 atoms): 291 to 1,567 s each on 16 vCPUs (AMD EPYC, Intel Xeon).", "HSE06 single point, 4 runs (170 atoms): 476 to 1,054 s each on 16 vCPUs (AMD EPYC, Intel Xeon)."]}